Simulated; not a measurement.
{"formula": "InGa7As8", "space_group": "F-43m", "property": "point defect", "of": {"defect": "As on Ga's site", "site": ["Ga", "24g", 0.0001, 0.25, 0.25]}, "method": {"name": "r²SCAN supercell at one k-point, searched from several starting structures in PBEsol, corrected for its size, and set against HSE06's band edges", "program": "VASP 6.6.1, with our DFT code for the band edges and the permittivity, and pydefect 0.10.1 for the correction", "known_error": "This sort of defect wasn't checked systematically, but donors' levels deeper than 0.1 eV were 0.4 eV from measured ones on average, and anion vacancies' 0.6 eV; formation energies were 0.5 eV off for Schottky and Frenkel pairs, nearly all in halides, and a like calculation of neutral oxygen vacancies was 0.8 eV off."}, "notes": ["Only the nearest neighbours are listed, so longer bonds may be left out."], "caution": "Some of these results are doubtful; see the notes after them.", "values": {"host_band_gap_eV": 1.05, "stable_charges": [1, 0], "further_charges_may_be_stable": true, "transition_levels": [{"charges": "+1/0", "above_valence_band_eV": 0.61, "below_conduction_band_eV": 0.44}], "formation_energy_with_fermi_level_at_valence_band_top_eV": {"+1": 0.78, "0": 1.39}, "formation_energy_with_fermi_level_in_mid_gap_eV": 1.3, "growth_for_these_energies": {"favours_the_defect": "most", "chemical_potentials_from_elements_at_0_K_eV": {"As": 0.0, "Ga": -0.91}, "in_equilibrium_with": ["the phases into which the crystal would decompose, in its place", "elemental As", "solid InAs from the Materials Project"]}, "opposite_growth": {"chemical_potentials_from_elements_at_0_K_eV": {"As": -0.78, "Ga": -0.13}, "in_equilibrium_with": ["the phases into which the crystal would decompose, in its place", "elemental In", "solid GaAs from the Materials Project"], "adds_to_formation_energy_eV": 1.56}, "unpaired_electrons": {"+1": 1, "0": 0}, "capture_of_a_carrier": {"charge_before": 0, "captures": "hole", "zero_phonon_line_eV": 0.61, "relaxation_energy_eV": 0.13, "mean_phonon_energy_meV": 23, "huang_rhys_factor": 5.7, "classical_barrier_to_nonradiative_capture_eV": 0.44, "emission_peak_if_radiative_eV": 0.48, "emission_width_at_300_K_eV": 0.2}}, "structure": {"cell": {"a": 11.448}, "sites": [["In", "4a", 0, 0, 0], ["Ga", "4b", 0.5, 0.5, 0.5], ["Ga", "24g", 0.0001, 0.25, 0.25], ["As", "16e", 0.1298, 0.1298, 0.1298], ["As", "16e", 0.625, 0.625, 0.625]], "relaxed_in": "r²SCAN", "starting_structure": "an ordered model of a disordered alloy, made by putting other elements into a structure from the Materials Project or the Crystallography Open Database and relaxing it with the learned potential PET-OMat"}, "ground_state": {"method": "r²SCAN", "program": "our DFT code", "energy_above_hull_meV_per_atom": 14, "magnetic_order": "none"}, "notes_on_the_results": {"notes": ["Charges from +2 to 0 were calculated, in a supercell of 64 atoms whose images lie 11.4 Å apart. There, at one mean-value k-point, away from Γ, VASP relaxed ten defect structures with PBEsol, and then, with r²SCAN, the best at each charge that the defect held. A relaxation stops, often at its first step in the second functional, once it is predicted to gain under 4 meV more in the first or 8 meV in the second, and that gain is counted. One that runs out of steps may have up to 50 meV left. The size correction (after Kumagai and Oba) uses a static permittivity of 14.1. Of two sites it is on the one that is lowest at a charge of +2, by 0.07 eV in PBEsol. Its other charges were started only there, and on another site its levels may differ.", "Aligned by the mean electrostatic potential, HSE06's valence-band top lies 0.16 eV below r²SCAN's, and its conduction-band bottom 0.23 eV above r²SCAN's, whose gap is 0.66 eV with the supercell's settings. Unless it is said below, a deep level stays put while those edges move, so its depth changes by that edge's shift.", "It isn't clear whether one of its orbitals shifts with a band edge from r²SCAN to HSE06, which leaves its level (+2/+1) unsettled.", "At a charge of +2, it has 4 As at 2.47 to 2.52 Å, where Ga had 4 As at 2.45 to 2.48 Å. At a charge of +1, with one unpaired electron and 62% of the atoms' spin on four As, it has 4 As at 2.51 to 2.62 Å, where Ga had 4 As at 2.45 to 2.48 Å. At a charge of 0, it has 4 As at 2.55 to 2.67 Å, where Ga had 4 As at 2.45 to 2.48 Å.", "These energies put the crystal 14 meV per atom above its competing phases of other formulas, which is within the functional's error, so it is taken as level with them, which narrows the chemical potentials' range or fixes them.", "At a charge of 0 the defect can capture a hole from the valence-band top, which frees 0.61 eV. The atoms then move, by 2.4 amu^½ Å in mass-weighted distance, and give 0.13 eV to phonons, so the emission peaks at 0.48 eV. By the forces that set off that motion, the phonons' mean energy is 23 meV, and so the Huang–Rhys factor is 5.7. That makes the band 0.13 eV wide at half its height in the cold, and 0.20 eV at 300 K. The two states' parabolas cross 0.44 eV up, which is the classical barrier to capture without light. Any error in HSE06's gap passes into these energies. Stiff modes rule the phonons' mean energy, so the Huang–Rhys factor is a lower bound. In our tests in GaN, this method's emission peaks were 0.15 to 0.9 eV too low.", "No run was made at a negative charge, since the search stops where PBEsol shows no level of the defect's own for more electrons, so such a state isn't ruled out.", "The energy at a charge of +2 turns on whether one of its orbitals shifts with a band edge from r²SCAN to HSE06, so neither that nor its levels are settled. Whether a charge more positive than +1 is stable isn't known, since that turns on an energy that this method can't give.", "These numbers aren't settled, and are only for information. With the Fermi level at the valence-band top, the formation energy came out at 0.54 eV at a charge of +2. Counted from the valence-band top, the runs put the level (+2/+1) at 0.24 eV.", "The remaining notes are on the crystal's structure and ground state.", "At its size, the gap in r²SCAN is typically 20 to 40% too narrow, by our tests, and can be under half the real one."]}, "run_times": {"this_property": ["Our DFT code, r²SCAN single point (16 atoms, 3×3×3 k-mesh): 6 s on 4 vCPUs (AMD EPYC).", "Our DFT code, HSE06 single point (16 atoms, 4×4×4 k-mesh): 68 s on 16 vCPUs (AMD EPYC).", "Our DFT code, r²SCAN single point with band energies (16 atoms, 4×4×4 k-mesh, bands at 4 k-points): 10 s on 4 vCPUs (AMD EPYC).", "Our DFT code, r²SCAN DFPT Γ-point phonons, permittivity and Born charges with their ground state (16 atoms, 5×5×5 k-mesh, 5×5×5 k-mesh for the density and further k-points of its own for the field's response): 1.9 min on 16 vCPUs (AMD EPYC).", "pydefect, finite-size charge corrections, 9 runs: 2 to 4 s each on 4 vCPUs, summing to 25 s.", "Its runs, timed or not, include those on the perfect crystal, and any on an element, but not those behind its hull of competing phases."]}}